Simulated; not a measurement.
{"formula": "GaBr2", "space_group": "R3c", "property": "effective masses", "method": {"name": "r²SCAN+rVV10 without spin–orbit coupling or phonons, as the bare bands' conductivity masses, averaged over each edge's carriers at 300 K", "program": "The DFT code and BoltzTraP2 26.3.1"}, "notes": ["A carrier's mass is the harmonic mean over directions.", "The distance to the next band is the least at one k-point, among the states within 0.1 eV of the edge.", "A density-of-states mass gives the effective density of states at 300 K, and can lie under the conductivity mass where a band isn't parabolic.", "Coordinates of k are in the reciprocal axes of the conventional cell.", "The remaining notes are on the crystal's structure and ground state.", "A real form can lie above another if it is made at high pressure or temperature. DFT can also misrank two forms, as r²SCAN puts rutile above anatase, and hcp Co above bcc.", "The gap of a halide in r²SCAN+rVV10 is typically 25 to 35% too narrow, by our tests."], "caution": "Some of these results are doubtful; see the notes after them.", "structure": {"cell": {"a": 21.228, "c": 8.532}, "sites": [["Ga", "18b", 0.0171, 0.1998, 0], ["Ga", "18b", 0.0088, 0.2162, 0.4617], ["Br", "18b", 0.0452, 0.4926, 0.815], ["Br", "18b", 0.0493, 0.119, 0.8895], ["Br", "18b", 0.0691, 0.3943, 0.4784], ["Br", "18b", 0.202, 0.4521, 0.8298]], "relaxed_in": "r²SCAN+rVV10", "starting_structure": "a calculated one from the Materials Project"}, "values": {"electron_mass_mₑ": 3.3, "electron_masses_by_direction_mₑ": {"in the ab plane": 3.4, "along c": 3.2}, "electron_density_of_states_mass_mₑ": 6.9, "effective_density_of_conduction_states_at_300_K_per_cm3": 4.6e+20, "conduction_bottom_at": "near k = (0.33, 0.67, 0.28)", "distance_to_the_next_conduction_band_eV": 0.0, "hole_mass_mₑ": 2.3, "hole_masses_by_direction_mₑ": {"in the ab plane": 3.5, "along c": 1.4}, "hole_density_of_states_mass_mₑ": 1.9, "effective_density_of_valence_states_at_300_K_per_cm3": 6.4e+19, "valence_top_at": "Γ", "distance_to_the_next_valence_band_eV": 0.1}, "ground_state": {"method": "r²SCAN+rVV10", "program": "dft", "energy_above_hull_meV_per_atom": 24, "magnetic_order": "none"}, "notes_on_the_results": {"notes": ["The remaining notes are on the crystal's structure and ground state.", "The crystal's strongest bonds, judged by their lengths, formed chains before its relaxation, and now form a three-dimensional network.", "The crystal lies 24 meV per atom above another structure of this formula, one from Alexandria in space group C2/m."], "on_the_method": {"known_error": "We have no test on bands as narrow as its electrons', whose masses depend strongly on the functional, and whose real carriers often hop as small polarons, while in our tests the holes' masses of nine semiconductors were 13% off HSE06's."}}, "run_times": {"this_property": ["r²SCAN+rVV10 single point with band energies, 7 runs (36 atoms, 3×3×3 k-mesh): from 20 s (bands at 12 k-points) to 8.8 min (bands at 320 k-points) on 16 vCPUs, summing to 28 min.", "BoltzTraP2, band interpolation and Boltzmann transport (36 atoms, 13 bands, 368 irreducible k-points): 8 s on 4 vCPUs (AMD EPYC).", "Together these used 7.4 vCPU-hours."]}}